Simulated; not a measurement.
{"formula": "TiPd4In3", "space_group": "P4/mmm", "property": "Bader charges", "method": {"name": "r²SCAN, with Bader's analysis of the density", "program": "our DFT code", "known_error": "In our tests on over 100 crystals, our DFT code's and VASP's mean charges of an element differed by 0.01 e in the median, and by about 0.3 e at most, in perchlorates, where our DFT code's match a calculation with all the electrons."}, "notes": ["Sites are numbered by element in the order of the structure's list, and are given only where an element's atoms differ by 0.05 e or more.", "A Bader charge is not an oxidation state: in a salt it's usually smaller, and in an alloy it also counts how the atoms share the space.", "Our own script averages the atoms' charges, and gives any maximum of the density on a bond between two like atoms of a non-metal or metalloid to those atoms.", "Electrons between the atoms, as in an electride, count as an atom's unless the density has a maximum there."], "structure": {"cell": {"a": 4.57, "c": 6.5}, "sites": [["Ti", "1a", 0, 0, 0], ["Pd", "4i", 0, 0.5, 0.2365], ["In", "1b", 0, 0, 0.5], ["In", "1c", 0.5, 0.5, 0], ["In", "1d", 0.5, 0.5, 0.5]], "relaxed_in": "r²SCAN", "starting_structure": "a calculated one from the Alexandria database"}, "values": {"mean_charges_e": {"Ti": 1.51, "Pd": -0.78, "In": 0.54}, "charges_of_unlike_sites_e": {"In1": 0.43, "In2": 0.57, "In3": 0.61}, "mean_basin_volumes_Å3": {"Ti": 10.3, "Pd": 19.0, "In": 16.5}}, "ground_state": {"method": "r²SCAN", "program": "our DFT code", "energy_above_hull_meV_per_atom": 13, "magnetic_order": "none"}, "run_times": {"this_property": ["Our DFT code, r²SCAN single point with Bader charges (8 atoms, 640 k-points): 24 s on 4 vCPUs (AMD EPYC)."]}}